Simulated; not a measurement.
{"formula": "Rb4RhO4", "space_group": "I4/m", "property": "magnetocrystalline anisotropy and orbital moments", "method": {"name": "r²SCAN with spin–orbit coupling, in the projected form, by second variation, and then self-consistently", "program": "dft", "known_error": "Our tests hardly cover such a crystal, and so don't give its error. r²SCAN has no unique form for spins that can tilt. On 60 random magnets with small cells, in the DFT code but with older PAW data and coarser k-meshes, the spin–orbit part in its multicollinear form, which we trust less, differed from the projected form's by a median of 21%, and had the other sign for 6."}, "notes": ["With 4d and 5d ions we have set three insulators against measurements, whose sizes are uncertain by a factor of two or three. For SrRu₂O₆ and NaOsO₃ r²SCAN gave the measured easy axis, but a smaller size, by up to about five times, or fifteen with canting left out. For (NH₄)₂ReF₆, with rubidium standing in for its ammonium, it gave about twice the size that a powder's susceptibility suggests, and the other sign.", "The anisotropy is for 0 K, and includes the dipolar energy. We haven't tested the orbital moments against measurements.", "The remaining notes are on the crystal's structure and ground state.", "r²SCAN can choose the wrong magnetic order, or give one to a crystal that really has none."], "caution": "Some of these results are doubtful; see the notes after them.", "values": {"anisotropy_constant_MJ_per_m3": 0.71, "anisotropy_energy_meV_per_magnetic_atom": 0.95, "easy_axis": "c", "direction_is_clear_of_the_known_error": null, "orbital_moments_μB": {"spins along c": {"Rh": 0.002, "O": 0.01}, "spins along [−0.40 1 0]": {"Rh": 0.096, "O": 0.0}}}, "structure": {"cell": {"a": 10.026, "c": 4.225}, "sites": [["Rb", "8h", 0.2474, 0.4027, 0], ["Rh", "2a", 0, 0, 0], ["O", "8h", 0.0769, 0.1751, 0]], "relaxed_in": "r²SCAN", "starting_structure": "a calculated one, made by putting other elements into a structure from the Materials Project or the Crystallography Open Database and relaxing it with the learned potential PET-OMat"}, "ground_state": {"method": "r²SCAN", "program": "dft", "energy_above_hull_meV_per_atom": 0, "magnetic_order": "antiferromagnetic"}, "notes_on_the_results": {"notes": ["In the calculated order, spins are opposed in all of the Rh–Rh pairs at 4.22 Å. The real crystal's pattern can be another.", "These values may be far off, even in sign, since it is an insulator whose Rh has 4 of one spin's d orbitals, and 1 of the other's, over 80% full.", "Spin–orbit coupling is added to the collinear state by second variation, and then self-consistently. In r²SCAN the spin moments within atomic spheres are Rh ±1.33, O ±0.29 μB. Without spin–orbit coupling, and on a rough k-mesh, the gap is about 1.4 eV. With the coupling, the narrowest in the self-consistent runs is 1.35 eV.", "The easiest direction comes out as c. Spins along [−0.40 1 0] cost 0.95 meV per magnetic atom more, and along [1 0.40 0], the hardest, 0.95. The barrier between the first two is K = 0.71 MJ/m³. The order has less symmetry than the crystal, and this is for the domain whose spins are reversed by the shortest step along [1 1 −1] and kept by that along [111].", "In meV per magnetic atom, the energy along [−0.40 1 0] less that along c is made of +1.00 from spin–orbit coupling in second variation, −0.02 from making it self-consistent and −0.03 from the dipolar fields between the atoms (without a sample's shape). Half the change in each element's spin–orbit energy is Rb −0.10, Rh +1.11, O +0.19. That splits what two elements cause together equally between them, and would add up to the first part if second order were exact.", "Orbital moments are means over a site's atoms, projected on orthogonalised (Löwdin) atomic orbitals, in second variation, and positive where parallel to the atom's spin.", "The dipolar part is summed over the spin density of the run without spin–orbit coupling. It leaves out each atom's field on itself, taking an atom to be all the points that lie nearest to it.", "In its projected form, r²SCAN sees the spin density only along the direction that is being tested, so a tilt of the spins away from that direction has no exchange field.", "The finest k-mesh has 216 points, with a smearing of 0.05 eV. The directions are compared by their free energies at that smearing. The PAW data and the cutoff, of 594 eV, are the defaults of the DFT code.", "The remaining notes are on the crystal's structure and ground state.", "Without a U, the gap in r²SCAN of a compound with moments on an open d shell can be several times too narrow.", "The ground state leaves out spin–orbit coupling, which is strong on Rh, and can change or remove the moments, and with them the order and any gap."]}, "run_times": {"this_property": ["r²SCAN single point (18 atoms, 3×3×3 k-mesh, spin-polarised): 12 s on 16 vCPUs (Intel Xeon).", "NumPy and SciPy, dipolar sum over the spin density: 9 s on 16 vCPUs (Intel Xeon).", "r²SCAN single point with force-theorem magnetic anisotropy, continued from the converged state (18 atoms, 3×3×3 k-mesh, 6×6×6 k-mesh for the non-self-consistent bands, spin-polarised): 2.4 min on 16 vCPUs (Intel Xeon).", "r²SCAN+SOC single point, 6 runs (18 atoms, 6×6×6 k-mesh, non-collinear): 6.6 to 9.0 min each on 16 vCPUs (Intel Xeon), summing to 46 min.", "Together these used 13 vCPU-hours."]}}